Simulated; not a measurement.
{"formula": "Rb5AtCl4", "space_group": "C2/m", "property": "refractive index and optical absorption", "method": {"name": "r²SCAN+rVV10 by independent particles, moved to HSE06's gap, without excitons, local fields, phonons or spin–orbit coupling", "program": "dft", "known_error": "In our tests on 54 crystals with direct gaps over 1.2 eV, it missed the refractive index measured below the gap by 3% on average, while Abbe numbers were about a quarter too high, and absorption near the edge was often only half the measured."}, "notes": ["If p, d or f levels of At form a band edge, spin–orbit coupling mixes them, which can brighten a weak or forbidden transition, though not one that parity forbids, and can shrink the spread between polarisations.", "The onsets rest on HSE06's gap, which is too narrow in such halides, and leave out excitons, which lower a real edge and so take back part of that error. In our tests on five, that gap lay from 1.5 eV under the measured edge of absorption to 0.3 above it.", "The remaining notes are on the crystal's structure and ground state.", "Nearly all the compounds of At from which the hull is built are copies of like elements' compounds, so a missing competing phase is likelier than usual.", "Spin–orbit coupling, left out unless a result names it, is strong in At. In our r²SCAN tests it raised four astatides' formation energies by 0.2 eV per At atom, lowered KAtF₄'s by as much, and narrowed the astatides' gaps by up to 0.9 eV.", "The gap in r²SCAN+rVV10 is typically 20 to 30% too narrow, by our tests.", "With spin–orbit coupling a gap in r²SCAN+rVV10 is usually too narrow, so it needn't be nearer the real one than the gap without."], "caution": "Some of these results are doubtful; see the notes after them.", "structure": {"cell": {"a": 15.712, "b": 4.763, "c": 11.67, "beta": 119.31}, "sites": [["Rb", "2a", 0, 0, 0], ["Rb", "4i", 0.2064, 0, 0.8215], ["Rb", "4i", 0.3841, 0, 0.6135], ["At", "2c", 0, 0, 0.5], ["Cl", "4i", 0.2051, 0, 0.2886], ["Cl", "4i", 0.4066, 0, 0.1017]], "relaxed_in": "r²SCAN+rVV10", "starting_structure": "a guess, made by putting other elements into another crystal's structure, with its cell estimated from like compounds, by learned potentials and a fit to DFT's volumes"}, "values": {"refractive_index_at_long_wavelengths": 1.62, "electronic_permittivity": 2.61, "refractive_index_at_589_nm": 1.64, "birefringence_at_long_wavelengths": 0.005, "birefringence_at_589_nm": 0.006, "abbe_number": 35, "onset_of_direct_absorption_at_1_per_μm_eV": 4.92, "onset_above_band_gap_eV": 0.52, "onset_of_direct_absorption_at_10_per_μm_eV": 6.03, "direct_absorption_at_589_nm_per_μm": 0, "efficiency_of_an_ideal_solar_cell_0.5_μm_thick_by_direct_absorption_percent": 0.0}, "ground_state": {"method": "r²SCAN+rVV10", "program": "dft", "energy_above_hull_meV_per_atom": 25, "magnetic_order": "none"}, "notes_on_the_results": {"notes": ["Every transition is moved up by 0.54 eV, which makes the least direct gap 4.40 eV, as in HSE06. That is also its band gap.", "The transition across r²SCAN+rVV10's least direct gap, at Γ, is weak: its Kane energy 2|p|²/m is 0.72 eV, as a mean over polarisations. The first transition at that point whose mean Kane energy is 1 eV or more lies 0.53 eV higher.", "Direct absorption that is under 1 per μm, but can still matter in a thick piece, begins at the least direct gap of 4.40 eV.", "Some polarisation reaches 1 per μm at 4.45 eV, and at 5.02 eV all of them do, a spread of 0.57 eV. The first polarisation lies along b and the last at 16° from c, 90° apart.", "Up to 11 eV, the mean ε₂, smoothed by 0.1 eV, has peaks of 2.6 at 7.3 eV and 3.3 at 9.2 eV.", "Spin–orbit coupling, which is left out, narrows the least direct gap by 0.63 eV, and may move the onsets by as much."]}, "run_times": {"this_property": ["HSE06 single point with band energies (10 atoms, 24 k-points, bands at 4 k-points): 40 s on 16 vCPUs (Intel Xeon).", "r²SCAN+rVV10 single point with independent-particle optics, 2 runs (10 atoms, 48 k-points): 55 s (1 k-point for the optics, 30 empty bands) and 11 min (65 empty bands, k·p interpolation between the k-points) on 4 vCPUs (Intel Xeon).", "Together these used 58 vCPU-minutes."]}}